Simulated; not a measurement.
{"fragment": "CH2C(O)CHCCHCH", "formula": "C6H5O", "face": "Rh(111)", "about": "Part of a network of reactions for the thermal atomic layer deposition of Rh on itself. The slab was cut from the crystal at rev-vdW-DF2's lattice (a = 3.811 Å), and is 6.6 Å thick, with its lowest 50% of atoms held. In rev-vdW-DF2's tests of this slab with Cl, CO and an adatom, a finer k-mesh than the energies' moved an energy of adsorption by up to 0.01 eV (0.6%), a wider cell (where the site was the same) by 0.04 eV (2.1%), and more held layers by 0.06 eV (3.0%), where the percentages are of those energies' mean size. The clean slab has no moment in rev-vdW-DF2, but r²SCAN+rVV10 has a magnetic state that is 3 meV an atom lower, which isn't used.", "method": "Plane-wave PAW DFT. rev-vdW-DF2 made the structures and vibrations, from starts that learned potentials proposed, and r²SCAN+rVV10, optB88-vdW and RPBE are single points on those structures. optB88-vdW is close kin to rev-vdW-DF2, so their agreement shows little, and RPBE has no dispersion, so it binds large fragments too weakly. A star marks what is adsorbed. Each fragment is alone in its cell on a clean face, where a film that grows is crowded and rough. Energies are electronic, with no zero-point energy unless they say so. The slab is Rh64, with its lowest 32 atoms held, in a cell of 1.01 nm² by 22.5 Å, with a dipole correction. Its k-mesh is 2×2 shifted for structures and 3×3 shifted for energies, which are extrapolated from a Gaussian smearing of 0.2 eV. Each energy had a search for lower electronic states. rev-vdW-DF2's also tested for a magnet, and the other methods have spin only where it found one. Free molecules and solids were relaxed in rev-vdW-DF2 too, in cells and meshes of their own, and each method has one cutoff for them and the slab. Atoms count as bonded within 1.22 times the sum of their covalent radii plus 0.1 Å, and hollows of different stacking aren't told apart. Wavenumbers are with the slab held still, so by the reduced mass the stretch of a bond to one of its atoms is too low, by up to about half where that atom is much the lighter.", "search": "The learned potential PET-MAD relaxed 112 starts, which were made by docking it at random sites. It then tried 96 changes to the lowest. Another learned potential relaxed 144 more starts. DFT relaxed 3 of the proposed structures.", "known_errors": ["Against 9 binding energies of H, O and small molecules on Ru, Rh and Ir, derived from measurements, the mean absolute error was 0.33 eV (29% of the mean size) in rev-vdW-DF2, 0.49 (43%) in r²SCAN+rVV10, 0.33 (29%) in optB88-vdW and 0.29 (25%) in RPBE. In rev-vdW-DF2, all of them were too strong. RPBE's error is mostly that of NH₃ and two alkanes, which it binds too weakly or not at all. In rev-vdW-DF2, 7 differences between them of over 0.2 eV (0.61 on average) were 25% off, and 100% had the right sign. So rev-vdW-DF2 missed our pass mark (0.2 eV and 25%, with differences under 50% off and 85% right in sign). Trends between faces are barely tested. No measured case had a halogen, a precursor or a large ligand, or was on Mo or a compound.", "A random 75 early fragments were searched again, about three times as hard and from another seed. In rev-vdW-DF2 that found a state over 0.1 eV lower (3% of a mean formation energy) in 6 of them, by at most 0.8 eV. The larger ones among them had had about 50 to 65 starts on PET-MAD, where later ones have 112."], "first_starts_that_became_something_else_on_PET-MAD": {"cyclo[C(O)CH2CHCHCCH]*": 9, "CH2C(O)CHCCCH* + H*": 8, "cyclo[C(O)CH2CH(CH)CCH]*": 1, "cyclo[C(CH2)CHCCHCHO]*": 1}, "formation_energy_eV": {"reaction": "6 CH4(g) + H2O(g) → CH2C(O)CHCCHCH* + 10.5 H2(g)", "rev-vdW-DF2": 5.51, "r²SCAN+rVV10": 5.93, "optB88-vdW": 5.58, "RPBE": 8.19, "range": "2.68 eV, 43% of their mean size (0.42 eV without RPBE)", "signs": "agree"}, "in_rev-vdW-DF2": {"bonded": "C to 3 Rh (×2); C to 1 Rh (×4); O to 1 Rh", "bonds_to_the_slab_Å": {"C1–Rh(s)": [1.99, 2.23, 2.47], "C3–Rh(s)": [2.19], "C5–Rh(s)": [2.03, 2.38, 2.41], "C6–Rh(s)": [2.13], "C8–Rh(s)": [2.54], "C9–Rh(s)": [2.14], "O12–Rh(s)": [2.04]}, "own_bonds_Å": {"C1–C3": 1.43, "C3–C5": 1.44, "C5–C6": 1.45, "C6–C8": 1.47, "C8–C9": 1.46, "C8–O12": 1.31}, "bader_charge_e": -0.83, "bader_charges_e": {"C1": -0.25, "C3": -0.06, "C5": -0.17, "C6": -0.1, "C8": 0.68, "C9": -0.11, "O12": -1.03}, "work_function_eV": {"clean": 5.43, "with_it": 4.79}, "d_band_centre_of_the_bonded_atoms_when_clean_eV": -1.77, "largest_move_of_a_slab_atom_Å": 0.13, "wavenumbers_cm-1": "109 121 206 224 322 334 356 381 404 423 468 519 539 613 634 707 713 815 880 887 929 980 1000 1131 1138 1185 1190 1315 1342 1362 1405 2870 2976 2982 2989 3067", "poses_and_their_eV_above_it_on_the_structures_mesh": [["C to 3 Rh (×2); C to 1 Rh (×4); O to 1 Rh", 0.0], ["C to 2 Rh; C to 1 Rh (×4); C to 3 Rh; O to 1 Rh", 0.07], ["C to 2 Rh (×2); C to 1 Rh (×4); O to 1 Rh", 0.25]], "structure_Å": "C1 0.00 0.00 1.61; H2 -0.71 0.63 2.20; C3 0.25 -1.30 2.17; H4 -0.36 -1.63 3.02; C5 1.26 -2.18 1.67; C6 1.26 -3.57 2.11; H7 0.42 -3.90 2.73; C8 2.44 -4.44 2.12; C9 2.29 -5.88 2.24; H10 1.33 -6.23 2.63; H11 3.16 -6.39 2.67; O12 3.64 -3.92 2.06; Rh(s) -0.41 -1.57 0.09; Rh(s) -1.72 0.79 0.02; Rh(s) 1.01 0.79 0.09; Rh(s) 0.96 -3.92 0.03; Rh(s) 2.38 -1.57 0.09; Rh(s) 3.76 -3.89 0.02; Rh(s) 2.34 -6.24 0.13"}, "run_times": ["a search for a fragment's poses with the learned potential PET-MAD (76 atoms): 484 s on 16 vCPUs (AMD EPYC).", "relaxations with a learned potential, and not DFT (76 atoms): 18 s on one shared H100.", "rev-vdW-DF2 relaxation of a slab, 4 runs (64 to 76 atoms): 27 to 259 s each on 16 vCPUs (AMD EPYC, Intel Xeon).", "rev-vdW-DF2 single point on a slab, with a search for lower electronic states, 4 runs (64 to 76 atoms): 21 to 1,025 s each on 16 vCPUs (AMD EPYC, Intel Xeon).", "r²SCAN+rVV10 single point on a slab, with a search for lower electronic states, 2 runs (64 to 76 atoms): 103 to 452 s each on 16 vCPUs (AMD EPYC, Intel Xeon).", "optB88-vdW single point on a slab, with a search for lower electronic states, 2 runs (64 to 76 atoms): 43 to 224 s each on 16 vCPUs (AMD EPYC, Intel Xeon).", "RPBE single point on a slab, with a search for lower electronic states, 2 runs (64 to 76 atoms): 26 to 43 s each on 16 vCPUs (AMD EPYC).", "rev-vdW-DF2 force constants of an adsorbate by finite differences in the DFT code, 2 runs (76 atoms): 455 to 672 s each on 16 vCPUs (AMD EPYC)."]}